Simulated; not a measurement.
{"formula": "GaAlAs2", "space_group": "P-4m2", "property": "a dopant's or impurity's charge states, levels and formation energy", "of": {"defect": "interstitial Ar"}, "series": ["Guests between the atoms in GaAlAs2 (P-4m2)", "Ar between the atoms in different crystals"], "results": {"r²SCAN": {"method": {"name": "r²SCAN supercell at one k-point, searched from several starting structures in PBEsol, corrected for its size, and set against HSE06's band edges, with the energies of the states that are stable or nearly so from a larger supercell of 96 atoms at four k-points", "program": "VASP 6.6.1 for the supercells and the alignment of the band edges, and our DFT code for the host's permittivities, gap in HSE06 and competing phases, with our own scripts for the search, the relaxations and the size correction", "known_error": "As it's run here, against 10 measured levels of interstitials (all in Si or Ge), this method was 0.08 eV off on average, or 7% of the gap (18% at worst), where guessing mid-gap is 27% off. Any that it didn't find in the gap (2) count as at its edge. That passed our mark. The tests of the method as it's run here weren't blind: the calculation, and our rules for which values count, were refined after results on those cases had been seen, though nothing was fitted to them. Formation energies were checked only for 8 interstitial 3d metals in Si, and were 0.43 eV (16%) from measured ones on average, and mostly too low.", "formation_energies": "They are VASP's, all lowered by 0.03 eV, which is our DFT code's difference from it on single points at a charge of 0, each with its own elements. That is because VASP's PAW files here are lighter."}, "values": {"host_band_gap_in_HSE06_eV": 1.85, "stable_charges": [0], "transition_levels": [], "formation_energy_with_fermi_level_at_valence_band_top_eV": {"0": 4.69}, "formation_energy_with_fermi_level_in_mid_gap_eV": 4.69, "growth_for_these_energies": {"favours_the_defect": "most", "chemical_potentials_from_elements_at_0_K_eV": {"Ar": 0.0}, "in_equilibrium_with": ["elemental Ar"]}}, "bader_charges": {"method": "Bader's partition of r²SCAN's density in our DFT code, on VASP's structures and spins, in units of e. They are usually much smaller than formal charges.", "by_the_cell's_charge": {"0": {"guest": -0.21, "nearest_neighbours": [{"element": "Ga", "count": 2, "mean_charge": 0.78, "in_the_perfect_crystal": 0.79}, {"element": "Al", "count": 2, "mean_charge": 2.07, "in_the_perfect_crystal": 2.11}, {"element": "As", "count": 6, "mean_charge": -1.4, "in_the_perfect_crystal": -1.45}]}}}, "second_code": {"method": "Our DFT code repeated the stable states in r²SCAN as single points on VASP's structures and spins, with its own PAW files and its own energies of the elements. It then searched each for a lower electronic state, with the spin free and the atoms held. The structures, the band edges, any change in a larger supercell and any hydrogen-like estimate are taken from the first calculation, so those aren't checked.", "formation_energy_from_the_elements_in_mid_gap": {"VASP_eV": 4.71, "dft_eV": 4.69, "difference_as_percent": -0.5}, "search_by_charge": {"0": "It found no state more than 0.05 eV lower."}}}, "HSE06": {"method": {"name": "HSE06 supercell at one k-point, with the atoms relaxed from where r²SCAN left them after a search in PBEsol, and corrected for its size, with r²SCAN's changes of energy in a larger supercell of 96 atoms at four k-points", "program": "Our DFT code, after the semilocal runs in VASP 6.6.1, with our own scripts for the search, the relaxations and the size correction", "known_error": "As it's run here, against 9 measured levels of interstitials (all in Si or Ge), this method was 0.13 eV off on average, or 12% of the gap (28% at worst), where guessing mid-gap is 26% off. Any that it didn't find in the gap (2) count as at its edge. That missed our pass mark, since it lacked over a fifth of the levels. It gave no value for 1 more. The tests of the method as it's run here weren't blind: the calculation, and our rules for which values count, were refined after results on those cases had been seen, though nothing was fitted to them."}, "values": {"host_band_gap_eV": 1.85, "stable_charges": [0], "transition_levels": []}}, "DD-RSH-CAM": {"method": {"name": "DD-RSH-CAM supercell at one k-point, with the atoms relaxed from where r²SCAN left them after a search in PBEsol, and corrected for its size, with r²SCAN's changes of energy in a larger supercell of 96 atoms at four k-points", "program": "Our DFT code, after the semilocal runs in VASP 6.6.1, with our own scripts for the search, the relaxations and the size correction", "known_error": "As it's run here, against 9 measured levels of interstitials (all in Si or Ge), this method was 0.23 eV off on average, or 20% of the gap (54% at worst), and mostly too high, where guessing mid-gap is 26% off. Any that it didn't find in the gap (2) count as at its edge. That missed our pass mark, since it lacked over a fifth of the levels. It gave no value for 1 more. The tests of the method as it's run here weren't blind: the calculation, and our rules for which values count, were refined after results on those cases had been seen, though nothing was fitted to them."}, "values": {"host_band_gap_eV": 2.01, "stable_charges": [0], "transition_levels": []}}}, "agreement": "The functionals r²SCAN, HSE06 and DD-RSH-CAM agree that this defect stays neutral, with no donor or acceptor level. These results aren't independent: the hybrids start from r²SCAN's structures and spins, or from each other's, and try no other charge, and r²SCAN takes HSE06's band edges.", "formation_energy_from_the_elements_in_mid_gap": {"about": "The guest comes from its element at 0 K, and any atom that it replaces returns to its own, so no compound limits their chemical potentials. The Fermi level is in the middle of HSE06's gap, and each method has its own lowest charge there. The elements have r²SCAN's structures and magnetic orders in each method, but for weak moments and moves worth under 0.05 eV, and any change that r²SCAN found in a larger supercell is added in each. Unless it's noted otherwise, the r²SCAN and rev-vdW-DF2 values are VASP's, shifted by our DFT code's difference from it on single points in r²SCAN. The HSE06 value comes from the same code and supercells as its levels, with no dispersion forces. The rev-vdW-DF2 value comes from single points in VASP on r²SCAN's structures and spins, at each charge within 0.5 eV of the lowest in r²SCAN. HSE06's and rev-vdW-DF2's formation energies haven't been checked against measurements.", "r²SCAN": {"program": "VASP, shifted towards our DFT code", "charge": 0, "energy_eV": 4.69}, "HSE06": {"program": "our DFT code", "charge": 0, "energy_eV": 4.75, "by_charge_with_fermi_level_at_valence_band_top_eV": {"0": 4.75}}, "rev-vdW-DF2": {"program": "VASP, shifted towards our DFT code", "charge": 0, "energy_eV": 4.3}, "agreement": {"on_the_sign": "they agree", "spread_eV": 0.45, "spread_as_percent_of_the_mean_size": 10}}, "explaining_quantities": {"about": "These are for the first supercell, and the charges that came out stable, except those whose energy is only an estimate. Each functional relaxes from the last one's structure, and stops once it's predicted to gain under 8 meV more (16 in r²SCAN, after its first step), so distances may be a few hundredths of an Å off its own minimum, or still the last one's. One k-point can split bonds that should be equal, by as much as 6% for a soft centre in a narrow gap, and so a splitting of that size doesn't show a real distortion. A guest's move off its site may be false too. Orbitals are Kohn–Sham ones at the supercell's one k-point, which misses the band edges, and count from that functional's own valence-band top with no correction for the cell's charge, so they aren't transition levels. The nearest atoms needn't all be bonded.", "host_band_edges_on_r²SCAN's_structure_with_the_mean_potentials_aligned": {"r²SCAN": {"valence_band_top_eV": 0.0, "conduction_band_bottom_eV": 1.45}, "HSE06": {"valence_band_top_eV": -0.2, "conduction_band_bottom_eV": 1.65}}, "host_static_permittivity_in_r²SCAN_principal_values": [11.8, 11.8, 11.8], "r²SCAN": {"moments_and_shares": "within VASP's atomic spheres", "by_charge": {"0": {"nearest_atoms_Å": {"Al": [2.55, 2.56], "Ga": [2.66, 2.67], "As": [2.92, 2.94, 2.94, 2.94, 2.95, 2.98]}, "largest_move_of_a_host_atom_Å": 0.19, "the_cell's_moment_μB": 0, "highest_filled_orbital": {"eV": -0.11, "percent_on_the_guest": 1}, "lowest_empty_orbital": {"eV": 2.04, "percent_on_the_guest": 0}}}}, "HSE06": {"moments_and_shares": "Hirshfeld's and Voronoi's, in our DFT code", "by_charge": {"0": {"nearest_atoms_Å": {"Al": [2.55, 2.56], "Ga": [2.67, 2.68], "As": [2.9, 2.92, 2.92, 2.93, 2.93, 2.96]}, "largest_move_of_a_host_atom_Å": 0.19, "the_cell's_moment_μB": 0, "highest_filled_orbital": {"eV": -0.15, "percent_on_the_guest": 1}, "lowest_empty_orbital": {"eV": 2.41, "percent_on_the_guest": 1}}}}, "DD-RSH-CAM": {"moments_and_shares": "Hirshfeld's and Voronoi's, in our DFT code", "by_charge": {"0": {"nearest_atoms_Å": {"Al": [2.55, 2.56], "Ga": [2.66, 2.68], "As": [2.9, 2.92, 2.92, 2.93, 2.93, 2.96]}, "largest_move_of_a_host_atom_Å": 0.2, "the_cell's_moment_μB": 0, "highest_filled_orbital": {"eV": -0.15, "percent_on_the_guest": 1}, "lowest_empty_orbital": {"eV": 2.49, "percent_on_the_guest": 1}}}}}, "structure": {"host": {"relaxed_in": "r²SCAN", "relaxed_by": "our DFT code", "cell": {"a": 4.014, "c": 5.669}, "sites": [["Ga", "1a", 0, 0, 0], ["Al", "1c", 0.5, 0.5, 0.5], ["As", "2g", 0, 0.5, 0.2507]], "starting_structure": "an ordered model of a disordered alloy, made by putting other elements into a structure from the Materials Project or the Crystallography Open Database and relaxing it with the learned potential PET-OMat"}, "defect_in_r²SCAN": {"supercell_vectors_Å": [[-4.014, -8.028, -5.669], [4.014, -8.028, 5.669], [-8.028, 4.014, 5.669]], "the_16_nearest_atoms_from_the_guest_by_charge_Å": {"0": [["Al", 0.0, -2.09, 1.46], ["Al", -0.01, 2.1, 1.45], ["Ga", 2.16, 0.0, -1.55], ["Ga", -2.16, -0.01, -1.57], ["As", 0.0, 0.01, 2.92], ["As", -2.08, 2.07, -0.06], ["As", -2.08, -2.07, -0.04], ["As", 2.08, 2.08, -0.04], ["As", 2.09, -2.08, -0.04], ["As", -0.01, -0.01, -2.98], ["Al", -4.04, 2.0, 1.36], ["Ga", 2.02, 0.02, 4.25], ["Ga", -2.02, 0.01, 4.26], ["Al", -4.04, -2.03, 1.39], ["Al", 4.04, -2.02, 1.41], ["Ga", -2.0, -4.03, -1.45]]}}}, "notes": {"on all the methods": ["Charges from +2 to −2 were calculated, in a supercell of 48 atoms whose images lie 10.6 Å apart. There, at one mean-value k-point, away from Γ, VASP relaxed 36 defect structures with PBEsol, and then, with r²SCAN, the best at each charge that the defect held. A relaxation stops, often at its first step in the second functional, once it is predicted to gain under 4 meV more in the first or 8 meV in the second (16 after its first step), and that gain is counted. One that runs out of steps may have up to 50 meV left. The size correction (after Kumagai and Oba) uses a static permittivity of 11.8. Of the structures in PBEsol, 16 began from random places, at a charge of 0. An earlier best structure at each such charge was also relaxed further in PBEsol, towards a tolerance of 0.2 meV. Where PBEsol left other forms near the best there, the lowest few were relaxed in r²SCAN too. That stage found no clearly lower state that is counted.", "Only its likeliest places and some random ones were calculated, so a lower one may have been missed.", "A guest that takes a host atom's site, and leaves that atom between the others, can count as this defect too, but the search often misses such forms. The values aren't compared with those of the two as separate defects, which may cost less.", "Only the nearest neighbours are listed, so longer bonds may be left out.", "Every value leaves out spin–orbit coupling, which in r²SCAN narrows the host's gap by 0.10 eV (7%).", "The host was relaxed with its symmetry kept. On a coarser k-mesh that both codes took, VASP's gap with the supercell's PAW files differs from our DFT code's in HSE06 by −0.003 eV (−0.2%), and in DD-RSH-CAM by −0.003 eV (−0.2%).", "DD-RSH-CAM's share of exact exchange comes from the electronic permittivity in r²SCAN, and wasn't made self-consistent. Fitted to the screening in the random-phase approximation on r²SCAN's bands, its inverse range is 1.20 Å⁻¹.", "The search can still miss a lower structure. In 91 settled defects of a random sample, twelve further random starting structures at each charge that they held lowered the least energy at some Fermi level by over 0.1 eV in 11, in r²SCAN's first supercell. The median of those falls was 0.4 eV (17% of the gap), and the largest 1.9 eV. Counting unstable charges too, 27 of 424 states fell by over 0.1 eV. This record's search had one more round than was tested there, and how often that still misses a structure wasn't measured.", "To scale any error here, 0.1 eV is 5.4% of this crystal's gap in HSE06. The tests and other runs of ours that the methods' notes cite mostly used earlier builds of the programs."], "on r²SCAN": ["Aligned by the mean electrostatic potential, HSE06's valence-band top lies 0.20 eV below r²SCAN's, and its conduction-band bottom 0.19 eV above r²SCAN's, whose gap is 1.45 eV with the supercell's settings. Unless it is said below, a deep level stays put while those edges move, so its depth changes by that edge's shift.", "With r²SCAN, VASP also relaxed the states that are stable or nearly so in a larger supercell, of 96 atoms whose images lie 13.9 Å apart, and corrected them likewise. That changed their energies by −0.02 eV at 0. In that cell they and the perfect crystal were last relaxed with four k-points in place of one, which by itself changed their energies by up to 0.01 eV. The results include those changes, while the structures are the first cell's. Any other charge takes the change of the nearest one that was repeated. Counting from the valence-band top, the first cell alone gave no level in the gap.", "The defect is neutral at every Fermi level, with no level in the gap.", "At a charge of 0, it has 2 Al at 2.55 Å, 2 Ga at 2.67 Å and 6 As at 2.92 to 2.98 Å.", "The chemical potentials rest on energies at 0 K in r²SCAN, by our DFT code, of the elements, the host and any competing phases, each relaxed within its symmetry and searched for lower magnetic states in small cells. Those phases were picked from lists of known and predicted crystals by earlier calculations and learned potentials' estimates, so one may have been missed. Unmeasured cells that seem to be only the host with a little of the guest weren't counted."], "on HSE06": ["Our DFT code then relaxed the perfect cell and one of the defect's structures in HSE06, on the same lattice. The perfect cell's atoms hardly moved. The valence-band top and the gap of 1.85 eV are HSE06's by our DFT code for the crystal's own cell, whose atoms were relaxed likewise, but on a k-mesh and with its symmetry kept. That hardly changed the gap.", "At each structure's end our DFT code searched for a lower electronic state, with the net spin free. The atoms were held in that search, so it can miss a state that is lower only once they have moved. For the states that count it found none more than 0.03 eV lower.", "With r²SCAN, VASP also relaxed the states that are stable or nearly so in a larger supercell, of 96 atoms whose images lie 13.9 Å apart, and corrected them likewise. That changed their energies by −0.02 eV at 0. In that cell they and the perfect crystal were last relaxed with four k-points in place of one, which by itself changed their energies by up to 0.01 eV. HSE06 wasn't run in that cell, and its energies at those charges are given the same changes. Any other charge takes the change of the nearest one that was repeated.", "The defect is neutral at every Fermi level, with no level found in the gap. No positive state was found to be stable in the gap. No negative state was found to be stable in the gap.", "Counting from the valence-band top, the study from r²SCAN's energies, in the same gap, has no level in the gap.", "At a charge of 0, it has 2 Al at 2.55 Å, 2 Ga at 2.67 Å and 6 As at 2.90 to 2.96 Å.", "The defect's own relaxation in HSE06 gained 0.01 eV at 0."], "on DD-RSH-CAM": ["Our DFT code then relaxed the perfect cell and one of the defect's structures in DD-RSH-CAM, on the same lattice. The perfect cell's atoms moved by up to 0.01 Å, which gained 0.01 eV, and the defect's structures were given the same moves beforehand. The valence-band top and the gap of 2.01 eV are DD-RSH-CAM's by our DFT code for the crystal's own cell, whose atoms were relaxed likewise, but on a k-mesh and with its symmetry kept. That narrowed the gap by 0.01 eV. DD-RSH-CAM's share of exact exchange falls from 100% at short range to 10% at long range, which is the inverse of the crystal's electronic permittivity, and is half way between at 0.4 Å.", "At each structure's end our DFT code searched for a lower electronic state, with the net spin free. The atoms were held in that search, so it can miss a state that is lower only once they have moved. For the states that count it found none more than 0.03 eV lower.", "With r²SCAN, VASP also relaxed the states that are stable or nearly so in a larger supercell, of 96 atoms whose images lie 13.9 Å apart, and corrected them likewise. That changed their energies by −0.02 eV at 0. In that cell they and the perfect crystal were last relaxed with four k-points in place of one, which by itself changed their energies by up to 0.01 eV. DD-RSH-CAM wasn't run in that cell, and its energies at those charges are given the same changes. Any other charge takes the change of the nearest one that was repeated.", "The defect is neutral at every Fermi level, with no level found in the gap. No positive state was found to be stable in the gap. No negative state was found to be stable in the gap.", "Counting from the valence-band top, the study from r²SCAN's energies, in HSE06's gap of 1.8 eV, has no level in the gap.", "At a charge of 0, it has 2 Al at 2.56 Å, 2 Ga at 2.67 Å and 6 As at 2.90 to 2.96 Å.", "The defect's own relaxation in DD-RSH-CAM gained 0.01 eV at 0."]}, "run_times": ["HSE06 single point, with a search for lower states, in our DFT code (48 atoms): 12 s on one H200.", "HSE06 relaxation, with a search for lower states, in our DFT code (48 atoms): 17 s on one H200.", "HSE06 band edges of the host in our DFT code, 2 runs (4 atoms): 5 to 9 s each on 16 vCPUs (AMD EPYC).", "HSE06 relaxation of the host's own cell in our DFT code (4 atoms): 9 s on 8 vCPUs (AMD EPYC).", "HSE06 relaxation, with a search for lower states, in our DFT code (49 atoms): 410 s on 8 vCPUs (Intel Xeon).", "DD-RSH-CAM single point, with a search for lower states, in our DFT code (48 atoms): 21 s on one H200.", "DD-RSH-CAM relaxation, with a search for lower states, in our DFT code (48 atoms): 13 s on one H100.", "DD-RSH-CAM band edges of the host in our DFT code, 2 runs (4 atoms): 5 to 10 s each on 16 vCPUs (AMD EPYC).", "DD-RSH-CAM relaxation of the host's own cell in our DFT code (4 atoms): 11 s on 8 vCPUs (AMD EPYC).", "DD-RSH-CAM relaxation, with a search for lower states, in our DFT code (49 atoms): 343 s on 8 vCPUs (Intel Xeon).", "HSE06 single point of a reference in our DFT code (1 atoms): 5 s on 8 vCPUs (AMD EPYC).", "r²SCAN single point, with a search for lower states, in our DFT code, 2 runs (48 to 49 atoms): 27 to 70 s each on 8 vCPUs (AMD EPYC, Intel Xeon).", "r²SCAN single point of a reference in our DFT code (1 atoms): 6 s on 8 vCPUs (Intel Xeon)."]}